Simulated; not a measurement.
{"formula": "TlHSeO4", "space_group": "P2_1/m", "property": "spin–orbit splittings at the band edges", "method": {"name": "r²SCAN with spin–orbit coupling", "program": "dft", "known_error": "In our tests on 11 semiconductors with no atom heavier than tellurium, r²SCAN's split-off energies were typically 5% under the measured ones (in Carrier and Wei, arXiv:cond-mat/0403409), while its gaps are usually too narrow, and its spin splittings have had only one test against measurement (Sakano et al., arXiv:1205.3005)."}, "notes": ["The bands, and so the gap, were made self-consistent with spin–orbit coupling, with no atom moved.", "The crystal has an inversion, which with time reversal keeps every level twofold, so no band's spins are split.", "Coordinates of k are in the reciprocal axes of the conventional cell.", "The remaining notes are on the crystal's structure and ground state.", "The gap in r²SCAN is typically 20 to 30% too narrow, by our tests."], "caution": "The crystal's structure or ground state is in some doubt; see the notes after the results.", "values": {"r²SCAN_gap_without_the_coupling_eV": 4.24, "r²SCAN_gap_with_the_coupling_eV": 4.14, "valence_top_at": "near k = (0, 0.42, 0.5)", "conduction_bottom_at": "zone-boundary point k = (0.5, 0, 0)", "valence_spin_splitting_meV": 0, "valence_spin_splitting_coefficient_α_eV_Å": 0, "conduction_spin_splitting_meV": 0, "conduction_spin_splitting_coefficient_α_eV_Å": 0}, "structure": {"cell": {"a": 5.386, "b": 5.859, "c": 6.931, "beta": 99.97}, "sites": [["Tl", "2e", 0.5012, 0.25, 0.7155], ["H", "2a", 0, 0, 0], ["Se", "2e", 0.9853, 0.25, 0.273], ["O", "2e", 0.2932, 0.25, 0.3181], ["O", "2e", 0.8501, 0.25, 0.4631], ["O", "4f", 0.1162, 0.5221, 0.8674]], "relaxed_in": "r²SCAN", "starting_structure": "a calculated one, made by putting other elements into a structure from the Materials Project or the Crystallography Open Database and relaxing it with the learned potential PET-OMat"}, "ground_state": {"method": "r²SCAN", "program": "dft", "energy_above_hull_meV_per_atom": 27, "magnetic_order": "none"}, "notes_on_the_results": {"notes": ["Without the coupling, neither edge is a threefold level that lies clear of the other bands, so no split-off energy is given.", "The remaining notes are on the crystal's structure and ground state.", "Another structure of this formula, one built by analogy with a form of GaHSeO₄, in space group Pnma, lies 23 meV per atom below the crystal."]}, "run_times": {"this_property": ["r²SCAN+SOC single point with band energies (14 atoms, 40 k-points, with a search for the band edges over many further k-points): 10 s on 16 vCPUs (Intel Xeon)."]}}